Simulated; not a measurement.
{"formula": "HoFeO3", "space_group": "Pnma", "property": "relaxed structure and ground state", "method": {"name": "r²SCAN0", "program": "our DFT code", "in_general": "The crystal is relaxed with density functional theory in our DFT code, a plane-wave PAW code, using r²SCAN0, a hybrid of r²SCAN with a quarter of exact exchange, with spin. DFT starts from a learned potential's guess (PET-MAD or PET-OMat) where that lies near the starting structure, and from the starting structure too where the guess goes far. A few collinear magnetic orders are tried wherever a moment survives, and the relaxation keeps the starting symmetry unless such an order lowers it. All this is at 0 K, for perfectly ordered crystals, without zero-point energy, spin–orbit coupling, a Hubbard U or long-range dispersion forces. Here r²SCAN relaxes each crystal first and searches its magnetic orders. r²SCAN0 then relaxes it again on a coarser k-mesh, and its energy is corrected to the usual mesh by the change that r²SCAN shows between the two. In HSE06, where we tested it, that leaves an error of about 2 meV per atom in an insulator, and up to 20 in a metal. Where both functionals give a crystal no moments and a gap of over 0.15 eV, and r²SCAN shows that the coarser mesh displaces its structure, that is corrected in the same way.", "caveats": ["Holding 4f in the core can leave false steps in formation energy against La and Lu, which keep it in the valence. We haven't measured them in r²SCAN0. A frozen 4f shell overstates the lanthanides' contraction. In our r²SCAN tests against measured cells, insulators' volumes were typically 2% too large with Pr or Nd and 1 to 2% too small with Dy to Tm, against 0.5% too large with Y, La or Lu.", "Our PAW files hold the 4f electrons of Ho in the core, as those of a trivalent ion, so its 4f moments and levels are left out unless a method treats that shell by name."]}, "notes": ["Ho is calculated as trivalent, with its 4f electrons held in the core, so their moment and levels are left out. Its PAW file is pslibrary's, regenerated by Quantum ESPRESSO 7.5's atomic code with an added f projector that was set by agreement with VASP.", "Holding 4f in the core can leave false steps in formation energy against La and Lu, which keep it in the valence. We haven't measured them in r²SCAN0. A frozen 4f shell overstates the lanthanides' contraction. In our r²SCAN tests against measured cells, insulators' volumes were typically 2% too large with Pr or Nd and 1 to 2% too small with Dy to Tm, against 0.5% too large with Y, La or Lu."], "structure": {"cell": {"a": 5.547, "b": 7.554, "c": 5.227}, "sites": [["Ho", "4c", 0.0695, 0.25, 0.4805], ["Fe", "4a", 0, 0, 0], ["O", "4c", 0.4586, 0.25, 0.614], ["O", "8d", 0.1952, 0.5586, 0.6925]], "relaxed_in": "r²SCAN0", "starting_structure": "a measured one from the Crystallography Open Database", "before_relaxation": {"space_group": "Pnma", "cell": {"a": 5.591, "b": 7.602, "c": 5.278}, "sites": [["Ho", "4c", 0.068, 0.25, 0.4822], ["Fe", "4a", 0, 0, 0], ["O", "4c", 0.4605, 0.25, 0.6091], ["O", "8d", 0.1948, 0.556, 0.6924]]}}, "values": {"volume_Å3_per_atom": 10.95, "density_g_per_cm3": 8.15, "formation_energy_eV_per_atom": -3.066, "band_gap_eV": 5.14, "least_direct_gap_eV": 5.14, "magnetic_order_without_4f_moments": "antiferromagnetic", "net_spin_moment_without_4f_moments_μB_per_formula_unit": 0.0, "largest_atomic_spin_moment_without_4f_moments_μB": 4.06}, "measured": ["Measured at an unlisted temperature: a = 5.591 Å, b = 7.602 Å and c = 5.278 Å (Marezio et al., Acta Crystallographica B 26, 2008, 1970; COD 2107086). The relaxed volume is 2.4% smaller. In the measured cell, the relaxed fractional coordinates put every atom within 0.03 Å of its measured place."], "notes_on_the_results": {"notes": ["Relaxed HoFeO₃: space group Pnma, 20 atoms in the primitive cell, 10.95 Å³ per atom, 8.15 g/cm³", "Neighbours: Ho has 8 O at 2.21 to 2.67 Å [1 more O at 3.17 Å]. Fe has 6 O (4 at 1.99 and 2 at 2.02 Å) [FeO₆ octahedron]. O1 has 2 Fe at 1.99 Å (143° apart) and 2 Ho at 2.21 and 2.27 Å. O2 has 2 Fe at 1.99 and 2.02 Å (144° apart) and 3 Ho (1 at 2.25, 1 at 2.46 and 1 at 2.67 Å). The shortest Ho–Fe distance is 3.05 Å, Ho–Ho 3.67 Å and Fe–Fe 3.78 Å.", "Formation energy: −3.066 eV per atom, from hcp Ho (space group P6_3/mmc, with weak ferromagnetic 5d moments in r²SCAN0), ferromagnetic bcc Fe (space group Im-3m) and O₂ molecules.", "Magnetism: antiferromagnetic, with no net moment. Spins are opposed in all of the Fe–Fe pairs at 3.78 Å and in all at 3.81 Å. The spins form alternating (110) layers, 2.2 Å apart. The pairs that O bridges at over 140° are Fe–O–Fe at 3.78 Å (143°) and 3.81 Å (144°), all opposed. The moments within atomic spheres, whose radii are about 0.4 of each atom's shortest bond and so grow with it, are Fe ±4.06 μB. Ho's 4f moment is left out, since its 4f electrons are held in the core. r²SCAN searched the magnetic orders from 18 collinear starts, and its best with opposed spins was then relaxed in r²SCAN0, as were parallel spins. In r²SCAN0 it lies 158 meV per Fe below them. In r²SCAN itself, the best order with opposed spins lies 280 meV per Fe below parallel spins.", "r²SCAN had relaxed the crystal to 11.06 Å³ per atom.", "Band gap (r²SCAN0): 5.14 eV, direct, at the zone-boundary point k = (0, 0.5, 0.5). On this structure r²SCAN's gap is 1.64 eV, and direct. Here k is in the reciprocal axes of the conventional cell."]}, "run_times": {"this_calculation": ["The learned potential PET-OMat, first guess at the structure, which DFT may not use (20 atoms): 7 s on 4 vCPUs (AMD EPYC).", "Our DFT code, r²SCAN single point, 7 runs (20 atoms): from 16 s (72 k-points, light settings) to 39 s (54 k-points, spin-polarised) on 4 vCPUs, summing to 3.3 min.", "Our DFT code, r²SCAN single point, 22 runs (spin-polarised): from 10 s (20 atoms, 72 k-points, light settings) to 31 s (40 atoms, 36 k-points, light settings) on 16 vCPUs, summing to 6.8 min.", "Our DFT code, r²SCAN relaxation, 2 runs (20 atoms, spin-polarised): 36 s (54 k-points, 7 steps) and 37 s (90 k-points, 6 steps) on 16 vCPUs (AMD EPYC).", "Our DFT code, r²SCAN0 single point, 5 runs (20 atoms, spin-polarised): from 82 s (32 k-points) to 2.2 min (24 k-points) on 16 vCPUs, summing to 9.1 min.", "Our DFT code, PBEsol+U single point, 2 runs (20 atoms, 18 k-points, spin-polarised): 6 to 13 s each on 4 vCPUs.", "Our DFT code, r²SCAN0 relaxation, 2 runs (20 atoms, 24 k-points, spin-polarised): 5.8 min (5 steps) and 9.6 min (6 steps) on 16 vCPUs.", "Our DFT code, r²SCAN single point with band energies, 2 runs (20 atoms, 200 k-points, spin-polarised): 22 s (bands at 5 k-points) and 28 s (bands at 101 k-points) on 16 vCPUs (AMD EPYC).", "Together these used 9.1 vCPU-hours."]}}